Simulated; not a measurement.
{"material": "amorphous SiO₂/largely crystalline HfO₂ with an oxide layer of Nd", "family": "dipole layers between amorphous silica and largely crystalline hafnia", "design": {"dopant": "Nd", "codopant": null, "share": 50}, "added_cations_1e14_per_cm2": {"Nd": 7.26}, "method": "Learned potentials made this structure. NEP89 quenched the two films, and PET-MAD relaxed them, and then, with every mass set to 25 u, melted the middle of the stack at 5000 K, held it at 3200 K for 4.5 ps, cooled it to 1400 K in 9 ps and then to 100 K, and relaxed it. r²SCAN in our DFT code at 500 eV (PAW, Γ point, dipole correction) then relaxed it for up to 12 steps, towards 0.12 eV/Å. Atoms tagged 0 stayed where the potentials put them, and those tagged 2 moved as one body. The undoped stacks' and crystalline oxides' values were calculated beforehand in our DFT code, with the same PAW files. A threshold shift is the vacuum step of a blank, which is the same stack with a layer of HfO₂, less this stack's. The learned potential is poor for open 4f shells, so it melted La in place of Nd, and only the DFT relaxation tells the two apart. There Nd is trivalent, with its 4f electrons held in the core, so their levels are left out of the gap.", "check_against_measurements": "This method missed its check: for six elements, differences between mean shifts were 0.32 V off, where 0.25 was allowed and predicting no change gives 0.44. That supports a large change's direction, and not its size. The other quantities are unchecked. No measured shift was compared for Nd.", "limits": "There is no silicon channel, gate metal or fixed charge, and the layer was put at the interface by hand. The potentials have no explicit long-range electrostatics. PET-MAD's energies favour large dipoles more than r²SCAN's do, so it probably exaggerates differences between layers. The slab's free faces can set its gap. The melt's height is fixed by an assumed volume for each oxide, which the added thickness mostly repeats.", "note": "This is one small glass. Its step scatters from glass to glass by 0.6 to 1.2 V, depending on the layer, so only the mean of many is a prediction. A state's shares are as our DFT code divides it among the atoms, and another division would give other shares.", "caution": "Some of these results are doubtful; see the notes after them.", "zero_of_the_shifts": "The blank only adds HfO₂ to HfO₂, which should shift nothing, yet its vacuum step lies 0.26 ± 0.05 V from that of the stack with no layer, for an unknown cause. So the zero of these shifts is unsure by about that much, and those from the blank were mostly more negative than the measured ones.", "threshold_shift_of_all_cells_V": {"mean": -0.508, "standard_error": 0.069, "cells": 127, "mean_from_the_stack_with_no_layer": -0.242}, "r2SCAN": {"vacuum_step_hafnia_less_silica_eV": -1.162, "slab_gap_eV": 4.371, "highest_filled_state_shares": {"O": 0.93, "Si": 0.02, "Hf": 0.01, "Nd": 0.04}, "lowest_empty_state_shares": {"O": 0.43, "Si": 0.01, "Hf": 0.5, "Nd": 0.07}, "threshold_shift_V": -0.54, "largest_force_left_eV_per_angstrom": 0.062, "dopants": {"Nd": {"effective_coordination_number": 5.53, "oxygen_bond_angstrom": 2.398, "share_of_its_oxygens_on_Si": 0.6, "share_of_its_oxygens_on_Hf": 0.5}}, "Si_O_Si_bridges": 39, "oxygens_on_one_Si": 18, "O_O_bonds": 0}, "structure_from_the_learned_potentials": {"cell_angstrom": [10.5, 10.5, 29.0], "elements": "O O O O O Si Si Si Si O Si Si O O O O O O O O Si Si O O Si Si O O O O Si O O Si Si O O Si O O Si Si Si Si O Si O O O O O O Si Si O O O Si O O O O O Si O O O O O Si O O Hf O Hf Hf Hf Hf O O O O O O O O O O O Hf O O O O O O O O O O O O O O Hf Hf Hf O O O O O Hf Hf Hf O O O O O Hf Hf Hf Hf Hf Hf O Hf O Hf Hf O O O O O Hf Hf O O Hf O O O Nd O O O O Nd Nd Nd O Nd O O O Nd Nd O O O O Nd", "tags": "01101001111001001110010101100011110000111111101110000111000000000011100122111121112121122122212112121221121221212121121212212222112211112122211211111111111111111111", "positions_angstrom": [[1.5, 6.109, 8.522], [5.64, 3.102, 9.459], [10.352, 8.915, 12.194], [9.453, 1.032, 5.195], [1.426, 6.131, 14.0], [4.208, 8.184, 6.2], [9.647, 2.476, 5.99], [8.984, 5.218, 11.03], [2.315, 7.432, 13.677], [9.816, 0.311, 14.774], [6.72, 4.364, 9.302], [3.072, 6.487, 8.389], [7.533, 4.379, 7.891], [5.454, 2.1, 15.396], [8.498, 3.562, 5.577], [2.8, 2.696, 7.514], [1.919, 1.568, 9.617], [10.075, 4.207, 11.592], [5.849, 7.585, 11.488], [9.347, 2.106, 7.553], [7.524, 4.675, 6.305], [5.156, 0.442, 15.157], [7.769, 8.031, 7.634], [5.591, 0.314, 13.565], [6.704, 9.218, 7.664], [0.167, 6.932, 8.897], [8.255, 6.263, 12.011], [3.265, 4.152, 5.43], [8.193, 6.123, 5.92], [9.105, 8.671, 5.394], [2.323, 1.068, 11.124], [5.547, 2.872, 12.911], [9.117, 0.538, 9.712], [4.818, 3.26, 14.333], [9.963, 10.041, 5.706], [0.976, 9.902, 5.187], [5.645, 8.907, 6.479], [2.952, 1.328, 8.379], [3.881, 1.603, 11.101], [1.356, 1.623, 12.273], [5.42, 7.276, 9.967], [8.214, 5.271, 16.663], [1.209, 8.669, 11.325], [6.324, 1.452, 12.631], [9.534, 6.131, 9.742], [2.338, 2.895, 5.958], [6.29, 1.043, 10.997], [3.841, 6.885, 9.777], [6.16, 5.873, 9.486], [3.351, 7.867, 7.553], [0.69, 3.065, 5.825], [9.98, 10.101, 7.329], [4.397, 5.188, 6.068], [5.112, 1.638, 10.008], [5.977, 8.652, 9.123], [5.195, 4.733, 14.833], [5.934, 4.643, 5.865], [2.359, 10.478, 5.802], [3.961, 5.355, 7.636], [3.424, 9.337, 5.38], [2.252, 0.192, 7.434], [2.692, 1.472, 5.208], [4.458, 0.77, 8.642], [8.807, 7.499, 6.527], [10.143, 7.243, 7.39], [4.354, 6.725, 5.453], [0.64, 8.167, 9.848], [7.86, 4.107, 10.438], [3.23, 3.034, 14.45], [9.003, 0.622, 8.11], [7.481, 0.161, 7.68], [7.793, 8.499, 13.516], [4.049, 5.086, 23.384], [5.199, 3.335, 23.809], [3.125, 8.625, 19.792], [8.269, 5.103, 19.714], [0.47, 10.355, 18.469], [5.725, 10.318, 18.35], [10.449, 3.344, 23.813], [4.21, 6.885, 19.983], [9.747, 8.617, 18.054], [1.643, 6.818, 20.102], [2.757, 3.342, 23.76], [9.441, 10.369, 19.895], [5.519, 5.086, 21.995], [6.925, 10.37, 20.103], [1.324, 7.13, 16.473], [5.518, 8.588, 21.992], [10.445, 10.343, 23.808], [8.322, 1.62, 19.641], [8.004, 10.342, 23.758], [8.046, 8.591, 21.801], [5.52, 1.589, 21.99], [1.801, 8.632, 18.323], [2.754, 10.339, 23.755], [6.888, 8.533, 18.262], [1.733, 1.585, 18.282], [2.798, 1.594, 21.8], [1.599, 5.038, 18.169], [2.796, 8.593, 21.796], [4.433, 1.375, 18.026], [5.196, 10.338, 23.805], [5.194, 6.836, 23.808], [6.212, 10.278, 16.169], [8.347, 8.609, 19.665], [1.384, 10.344, 22.282], [3.167, 1.603, 19.681], [8.047, 5.09, 21.803], [10.445, 6.84, 23.809], [9.421, 6.802, 19.834], [8.002, 6.844, 23.758], [9.551, 5.36, 17.64], [6.638, 3.338, 22.283], [2.6, 8.748, 16.309], [1.388, 3.344, 22.284], [4.276, 10.261, 19.895], [6.982, 3.394, 20.048], [8.049, 1.594, 21.802], [7.093, 1.404, 18.06], [8.006, 3.342, 23.76], [3.018, 5.07, 19.662], [4.047, 8.587, 23.381], [9.297, 8.591, 23.386], [0.468, 6.91, 18.374], [6.634, 6.838, 22.284], [9.3, 5.09, 23.387], [2.753, 6.843, 23.751], [4.052, 1.588, 23.384], [6.859, 6.759, 20.156], [0.525, 3.21, 18.221], [6.635, 10.339, 22.283], [0.268, 8.593, 21.996], [1.193, 10.132, 16.513], [4.316, 8.536, 17.813], [1.666, 3.361, 20.116], [9.462, 3.434, 19.58], [9.301, 1.593, 23.387], [5.568, 6.931, 18.514], [0.27, 1.597, 21.997], [2.798, 5.088, 21.798], [1.382, 6.842, 22.28], [0.873, 3.205, 16.193], [9.704, 1.491, 17.918], [0.268, 5.092, 21.994], [2.4, 5.042, 15.716], [7.874, 1.6, 13.024], [4.163, 3.398, 19.678], [8.052, 6.4, 15.533], [1.693, 10.339, 20.166], [8.145, 8.59, 11.346], [8.219, 1.45, 15.816], [5.625, 3.353, 17.804], [7.907, 3.733, 16.283], [9.6, 2.044, 11.458], [4.287, 5.422, 17.88], [3.648, 10.454, 15.408], [7.075, 5.497, 17.935], [1.54, 1.3, 14.862], [6.315, 6.747, 13.778], [1.67, 8.797, 14.358], [2.238, 7.638, 12.056], [2.17, 9.96, 11.082], [3.716, 7.356, 14.566], [9.822, 8.486, 14.729]]}, "structure_after_r2SCAN": {"cell_angstrom": [10.5, 10.5, 29.0], "elements": "O O O O O Si Si Si Si O Si Si O O O O O O O O Si Si O O Si Si O O O O Si O O Si Si O O Si O O Si Si Si Si O Si O O O O O O Si Si O O O Si O O O O O Si O O O O O Si O O Hf O Hf Hf Hf Hf O O O O O O O O O O O Hf O O O O O O O O O O O O O O Hf Hf Hf O O O O O Hf Hf Hf O O O O O Hf Hf Hf Hf Hf Hf O Hf O Hf Hf O O O O O Hf Hf O O Hf O O O Nd O O O O Nd Nd Nd O Nd O O O Nd Nd O O O O Nd", "tags": "01101001111001001110010101100011110000111111101110000111000000000011100122111121112121122122212112121221121221212121121212212222112211112122211211111111111111111111", "positions_angstrom": [[1.5, 6.109, 8.522], [5.566, 3.232, 9.301], [10.474, 9.212, 11.93], [9.453, 1.032, 5.195], [1.931, 6.016, 13.534], [4.208, 8.184, 6.2], [9.647, 2.476, 5.99], [8.99, 5.138, 11.034], [2.544, 7.449, 13.246], [10.086, 0.879, 14.07], [6.684, 4.454, 9.258], [3.072, 6.487, 8.389], [7.533, 4.379, 7.891], [5.764, 2.348, 14.999], [8.498, 3.562, 5.577], [2.8, 2.696, 7.514], [1.959, 1.653, 9.62], [9.994, 4.027, 11.567], [5.978, 7.625, 11.382], [9.347, 2.106, 7.553], [7.524, 4.675, 6.305], [5.33, 0.706, 14.763], [7.769, 8.031, 7.634], [5.579, 0.556, 13.158], [6.704, 9.218, 7.664], [0.176, 6.932, 8.876], [8.364, 6.284, 11.994], [3.265, 4.152, 5.43], [8.193, 6.123, 5.92], [9.105, 8.671, 5.394], [2.508, 1.139, 11.065], [5.722, 3.138, 12.514], [9.153, 0.473, 9.716], [5.086, 3.52, 13.964], [9.963, 10.041, 5.706], [0.976, 9.902, 5.187], [5.645, 8.907, 6.479], [2.952, 1.328, 8.379], [4.026, 1.707, 11.018], [1.625, 1.66, 12.273], [5.443, 7.332, 9.903], [8.541, 5.507, 16.156], [1.304, 8.818, 11.069], [6.418, 1.664, 12.299], [9.595, 6.142, 9.794], [2.338, 2.895, 5.958], [6.444, 1.203, 10.713], [3.875, 6.899, 9.754], [6.183, 5.99, 9.323], [3.351, 7.867, 7.553], [0.69, 3.065, 5.825], [9.98, 10.101, 7.329], [4.397, 5.188, 6.068], [5.173, 1.743, 9.85], [5.975, 8.722, 9.096], [5.457, 4.983, 14.498], [5.934, 4.643, 5.865], [2.359, 10.478, 5.802], [3.961, 5.355, 7.636], [3.424, 9.337, 5.38], [2.252, 0.192, 7.434], [2.692, 1.472, 5.208], [4.458, 0.77, 8.642], [8.807, 7.499, 6.527], [10.143, 7.243, 7.39], [4.354, 6.725, 5.453], [0.593, 8.289, 9.671], [7.746, 4.219, 10.44], [3.521, 3.254, 14.155], [9.003, 0.622, 8.11], [7.481, 0.161, 7.68], [8.018, 8.813, 13.132], [4.407, 5.318, 22.796], [5.557, 3.567, 23.22], [3.447, 8.847, 19.192], [8.619, 5.338, 19.143], [0.755, 10.577, 17.878], [6.038, 10.548, 17.807], [10.807, 3.576, 23.224], [4.558, 7.111, 19.439], [10.036, 8.816, 17.484], [2.001, 7.088, 19.524], [3.115, 3.574, 23.171], [9.765, 10.591, 19.306], [5.878, 5.318, 21.407], [7.261, 10.6, 19.527], [1.648, 7.259, 15.981], [5.877, 8.82, 21.404], [10.804, 10.575, 23.219], [8.65, 1.845, 19.061], [8.362, 10.574, 23.17], [8.404, 8.824, 21.213], [5.878, 1.821, 21.402], [2.1, 8.905, 17.732], [3.112, 10.571, 23.167], [7.197, 8.758, 17.689], [2.05, 1.776, 17.599], [3.156, 1.826, 21.212], [1.922, 5.263, 17.688], [3.155, 8.825, 21.207], [4.757, 1.621, 17.479], [5.554, 10.57, 23.217], [5.552, 7.068, 23.219], [6.463, 10.509, 15.661], [8.663, 8.818, 19.081], [1.743, 10.576, 21.694], [3.464, 1.814, 19.075], [8.406, 5.322, 21.215], [10.803, 7.072, 23.22], [9.762, 7.03, 19.301], [8.361, 7.077, 23.17], [9.86, 5.539, 17.161], [6.996, 3.57, 21.695], [2.837, 8.922, 15.72], [1.746, 3.577, 21.696], [4.598, 10.481, 19.328], [7.301, 3.629, 19.447], [8.407, 1.826, 21.214], [7.4, 1.641, 17.499], [8.364, 3.574, 23.172], [3.386, 5.299, 19.102], [4.405, 8.819, 22.793], [9.655, 8.823, 22.798], [0.795, 7.13, 17.824], [6.992, 7.07, 21.695], [9.658, 5.322, 22.799], [3.111, 7.075, 23.163], [4.41, 1.82, 22.795], [7.21, 7.005, 19.577], [0.831, 3.449, 17.707], [6.994, 10.571, 21.694], [0.627, 8.825, 21.408], [1.248, 10.229, 15.865], [4.622, 8.723, 17.266], [2.009, 3.523, 19.531], [9.788, 3.646, 19.071], [9.659, 1.825, 22.799], [5.888, 7.156, 17.96], [0.628, 1.829, 21.408], [3.156, 5.32, 21.21], [1.741, 7.074, 21.692], [1.162, 3.574, 15.733], [10.001, 1.737, 17.33], [0.627, 5.324, 21.406], [2.836, 5.239, 15.366], [7.906, 1.768, 12.866], [4.486, 3.615, 19.129], [8.404, 6.702, 15.115], [2.022, 10.592, 19.568], [8.356, 8.523, 11.013], [8.387, 1.792, 15.286], [5.982, 3.584, 17.35], [8.201, 3.994, 15.719], [9.847, 1.779, 11.631], [4.617, 5.622, 17.342], [3.822, 10.736, 15.082], [7.385, 5.704, 17.4], [1.799, 1.675, 14.651], [6.619, 6.969, 13.525], [1.822, 8.801, 13.872], [2.26, 7.66, 11.653], [2.358, 10.036, 10.891], [3.938, 7.609, 14.181], [10.052, 9.031, 14.303]]}, "notes_on_the_results": {"known_limit": "Where our DFT code holds a lanthanide's 4f shell in the core, it uses pslibrary's PAW files with an added f projector. That projector was set by agreement with VASP, so a repeat in VASP isn't wholly independent. "}, "run_times": ["melt and quench of 2 cells with the learned potential PET-MAD, 64 runs (164 atoms): 2,869 to 5,592 s each on 4 vCPUs (AMD EPYC, Intel Xeon).", "r²SCAN relaxation in our DFT code, 127 runs (164 atoms): 146 to 1,504 s each on 16 vCPUs (AMD EPYC, Intel Xeon).", "HSE06 single point in our DFT code, 4 runs (164 atoms): 504 to 680 s each on 16 vCPUs (AMD EPYC, Intel Xeon)."]}